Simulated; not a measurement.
{"formula": "Cu3Zn2Si", "space_group": "P6_3/mmc", "property": "orbital make-up of the electronic states", "method": {"name": "r²SCAN, with Löwdin's projections of the states", "program": "our DFT code", "known_error": "In our tests on 61 crystals, our DFT code and VASP agreed within 0.05 eV on a centre and 1 point on a share nine times in ten, but another choice of orbitals often changes a share by 10 to 60% of itself, and typically moves a centre by 0.1 eV, or by 0.3 for an early metal's d and 0.7 for a metal's p."}, "notes": ["Our DFT code projects the states on free atoms' orbitals, made orthogonal by Löwdin's method, and our own script averages over energy, so counts and shares are approximate.", "A shell's centre is the mean energy of the middle 80% of its filled states, over all its element's atoms, and its marks are the means around their 10% and 90% points. Its count includes its share of the bonds, so a formally empty shell has one too.", "In our tests against measurement (in arXiv:1505.05245 and arXiv:2007.11150), r²SCAN put the d states of Zn and Cd 1.6 to 3.2 eV too high.", "Energies are from the Fermi level, and states are counted down to −12 eV, or −17 for Zn 3d and Si 3p. A shell may have gaps between its marks, so its centre is a mean and needn't be a level. Weight in a distant band can pull a mark far out, and the centre too.", "Densities of states are of both spins, and are converged to about 5%, except beside narrow peaks and in dips. Those at the Fermi level are averaged over about 0.1 eV, so beside a steep edge they take in its tail."], "caution": "Some of these results are doubtful; see the notes after them.", "structure": {"cell": {"a": 4.874, "c": 7.466}, "sites": [["Cu", "6h", 0.1698, 0.3396, 0.25], ["Zn", "4f", "1/3", "2/3", 0.563], ["Si", "2a", 0, 0, 0]], "relaxed_in": "r²SCAN", "starting_structure": "a calculated one from the Alexandria database"}, "values": {"filled_shells": {"Cu 3d": {"electrons_per_atom": 9.8, "centre_eV": -4.01, "lower_mark_eV": -5.5, "upper_mark_eV": -2.8}, "Zn 3d": {"electrons_per_atom": 10.0, "centre_eV": -7.93, "lower_mark_eV": -8.3, "upper_mark_eV": -7.4}, "Si 3p": {"electrons_per_atom": 3.8, "centre_eV": -4.6, "lower_mark_eV": -8.3, "upper_mark_eV": -0.9}}, "states_at_the_fermi_level_per_eV_per_atom": 0.21, "mean_states_per_eV_per_atom_in_ranges_from_the_fermi_level": {"−1.5 to 0 eV": 0.24, "−0.3 to 0 eV": 0.22, "0 to 0.3 eV": 0.24, "0 to 1.5 eV": 0.24}, "shares_at_the_fermi_level_percent": {"Si 3p": 32, "Cu 3d": 17, "Zn 3d": 1, "the rest": 50}, "states_at_the_fermi_level_per_eV_per_atom_of_its_element": {"Cu 3d": 0.071, "Zn 3d": 0.008, "Si 3p": 0.41}}, "ground_state": {"method": "r²SCAN", "program": "our DFT code", "energy_above_hull_meV_per_atom": 77, "magnetic_order": "none"}, "notes_on_the_results": {"notes": ["Within 1.5 eV of the Fermi level the density of states, per eV and atom and averaged over about 0.1 eV, is highest (0.39) at the lower end of that range. Within 1.5 eV of the Fermi level it is lowest (0.19) at +0.90 eV.", "The rest of the states lies in shells that aren't named, such as most elements' outer s, or in no orbital, as between the atoms. At the Fermi level it is so large that the named shells are a poor description. Most metals' empty p shells aren't projected on, so their neighbours' counts and shares take in part of that weight."]}, "run_times": {"this_property": ["Our DFT code, r²SCAN single point with density of states (12 atoms, 405 k-points, 2,304-point k-mesh for the density of states): 15 s on 16 vCPUs (AMD EPYC)."]}}